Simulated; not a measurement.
{"material": "amorphous La₀.₇Sc₀.₃O₁.₅ on 4H-SiC", "family": "amorphous insulators on GaN and silicon carbide", "design": {"channel": "4H-SiC", "host": "La", "guest": "Sc", "share": 0.3, "nitrogen": 0}, "what": "one cell of amorphous La₀.₇Sc₀.₃O₁.₅", "formula": "La28Sc12O60", "method": "Quenched from the melt with the learned potential PET-MAD, which also gave the vibrations, and relaxed with its cell in r²SCAN (our DFT code). The gap with vibrations is from one snapshot, so its difference from the gap at rest is noisy. A gap is at Γ. It passes over one filled level for every 20 anions, and up to as many empty ones that are spread over fewer than ten atoms. The optical permittivity is from r²SCAN in VASP.", "check_against_measurements": {"summary": "Barriers for holes were compared with 18 photoemission values from three groups, mostly of simple oxides on GaN. A change of insulator within one group's values was 0.63 eV off, against 1.03 eV for predicting no change, but among the metal oxides alone it was hardly better than predicting no change. Barriers for electrons failed the same check (1.6 eV off, no better than no change), and oxynitrides, the interface's own dipole and the other properties are unchecked.", "properties": {"barrier for holes": {"bar": "missed, with an error in a change of 0.63 eV, where 0.5 was allowed and predicting no change gives 1.03", "least_change_taken_as_resolved": "0.65 eV"}}, "failed": {"barrier for electrons": "an error in a change of 1.63 eV, against a bar of 0.50 and 1.60 for predicting no change"}}, "known_limit": "Against 12 measured cases on GaN and SiC, ten of this method's conduction edges were within about 0.8 eV, as often high as low. MgO's was about 3 eV too low, and that of an oxide of Al and Ti 1.5 eV too high. So a change in the barrier for electrons between insulators was no better than predicting none.", "caveats": ["By our own rule, a cell is partly crystallised if its cations' strongest Bragg peak is over half a perfect crystal's. Glassy ones have 0.15 to 0.4 of it, and some lie between.", "The hybrid's gaps of these glasses can miss those of real films by about 2 eV either way. Silica's is 9.9 eV against a measured 8.9 (Afanas'ev and Stesmans, 2000), and MgO's barriers on GaN are 2.3 eV for holes and 0.1 for electrons, against a measured 1.2 and 2.8 (Supardan and colleagues, 2019)."], "quench_ps": 14.1, "partly_crystallised": false, "density_g_cm3": 5.522, "optical_permittivity_zz": 4.201, "gap_ev": {"r2scan": 3.962, "hse06": 4.971, "dielectric_dependent_pbe0": 5.619, "dielectric_dependent_pbe0_with_vibrations": 5.453}, "cations": {"La": {"anions_around": 6.5, "median_bond_angstrom": 2.463}, "Sc": {"anions_around": 5.417, "median_bond_angstrom": 2.1}}, "largest_force_left_ev_angstrom": 0.038, "structure_from_learned_potential": {"lattice_angstrom": [[11.715, 0.0, 0.0], [0.0, 11.715, 0.0], [0.0, 0.0, 11.715]], "sites_fractional": [["Sc", 0.7245, 0.4374, 0.828], ["Sc", 0.6486, 0.9236, 0.6653], ["O", 0.5807, 0.7735, 0.33], ["La", 0.1362, 0.0065, 0.6418], ["La", 0.8229, 0.6223, 0.0822], ["O", 0.4193, 0.2383, 0.7277], ["Sc", 0.6561, 0.6808, 0.7152], ["La", 0.1129, 0.0276, 0.0106], ["O", 0.4564, 0.3472, 0.111], ["O", 0.5786, 0.5813, 0.1042], ["La", 0.9317, 0.7485, 0.8341], ["O", 0.2623, 0.2878, 0.2871], ["Sc", 0.5744, 0.2045, 0.7957], ["La", 0.24, 0.3112, 0.635], ["O", 0.9689, 0.8969, 0.9654], ["O", 0.8147, 0.8722, 0.3649], ["O", 0.3936, 0.3235, 0.4921], ["Sc", 0.3623, 0.8489, 0.7755], ["O", 0.2766, 0.1478, 0.0148], ["O", 0.9415, 0.3439, 0.2775], ["La", 0.9159, 0.8032, 0.5215], ["La", 0.4588, 0.7892, 0.5003], ["Sc", 0.8078, 0.2287, 0.661], ["O", 0.6849, 0.2987, 0.1693], ["O", 0.122, 0.6456, 0.4904], ["O", 0.8716, 0.293, 0.5186], ["O", 0.0725, 0.3479, 0.9796], ["O", 0.4346, 0.1091, 0.2257], ["La", 0.8982, 0.2436, 0.1135], ["O", 0.1727, 0.1655, 0.7786], ["La", 0.2481, 0.34, 0.0964], ["O", 0.0947, 0.3898, 0.7375], ["La", 0.9493, 0.4823, 0.6305], ["O", 0.8108, 0.555, 0.2581], ["La", 0.6509, 0.9845, 0.3268], ["La", 0.5131, 0.4415, 0.6082], ["La", 0.268, 0.4954, 0.4084], ["Sc", 0.2103, 0.6558, 0.6507], ["O", 0.3425, 0.674, 0.3882], ["La", 0.1247, 0.5177, 0.8871], ["O", 0.7192, 0.0425, 0.9849], ["O", 0.0972, 0.4, 0.4806], ["Sc", 0.6128, 0.4162, 0.0674], ["La", 0.4356, 0.6224, 0.9405], ["La", 0.4311, 0.1041, 0.5372], ["La", 0.2518, 0.0827, 0.2926], ["O", 0.605, 0.4375, 0.4114], ["O", 0.2941, 0.6879, 0.8089], ["O", 0.949, 0.1388, 0.7059], ["O", 0.0562, 0.1244, 0.2012], ["O", 0.0358, 0.7394, 0.265], ["O", 0.3827, 0.7403, 0.1166], ["O", 0.978, 0.8858, 0.6984], ["O", 0.0514, 0.9521, 0.4357], ["O", 0.56, 0.9284, 0.1318], ["O", 0.5716, 0.9633, 0.5171], ["O", 0.2002, 0.1514, 0.5115], ["La", 0.1794, 0.6879, 0.1251], ["La", 0.5737, 0.1482, 0.0729], ["O", 0.0546, 0.6305, 0.7277], ["O", 0.5991, 0.1729, 0.4036], ["La", 0.4705, 0.2976, 0.3071], ["O", 0.6583, 0.3274, 0.6905], ["O", 0.8736, 0.6035, 0.4893], ["O", 0.3504, 0.0122, 0.6929], ["O", 0.579, 0.6217, 0.5709], ["Sc", 0.6413, 0.8879, 0.9688], ["Sc", 0.0243, 0.2557, 0.8275], ["O", 0.5783, 0.5465, 0.8038], ["O", 0.1712, 0.5273, 0.2346], ["O", 0.8143, 0.1028, 0.2587], ["O", 0.8693, 0.3451, 0.7744], ["O", 0.6181, 0.3063, 0.924], ["O", 0.7059, 0.7727, 0.0725], ["O", 0.8032, 0.5874, 0.7556], ["O", 0.9622, 0.1461, 0.9517], ["O", 0.693, 0.0928, 0.7136], ["O", 0.2611, 0.8137, 0.6112], ["La", 0.6933, 0.6219, 0.4037], ["La", 0.8562, 0.0186, 0.8433], ["O", 0.2636, 0.9457, 0.8897], ["O", 0.1966, 0.9144, 0.1745], ["O", 0.7369, 0.7958, 0.5967], ["O", 0.4801, 0.8246, 0.9223], ["La", 0.0369, 0.231, 0.4062], ["O", 0.3416, 0.9561, 0.4205], ["La", 0.9952, 0.5445, 0.3345], ["La", 0.1944, 0.8051, 0.3935], ["Sc", 0.3299, 0.1127, 0.8411], ["La", 0.9516, 0.9453, 0.2514], ["O", 0.7279, 0.8432, 0.8206], ["O", 0.016, 0.642, 0.9961], ["O", 0.2742, 0.5279, 0.0096], ["O", 0.7689, 0.462, 0.992], ["La", 0.746, 0.303, 0.3616], ["O", 0.5192, 0.8134, 0.6961], ["O", 0.4922, 0.0872, 0.9031], ["Sc", 0.5521, 0.7435, 0.1663], ["La", 0.376, 0.9355, 0.0637], ["O", 0.3069, 0.5135, 0.6167]]}, "structure_after_r2scan": {"lattice_angstrom": [[11.812, -0.1, -0.055], [-0.1, 11.604, -0.273], [-0.055, -0.273, 11.831]], "sites_fractional": [["Sc", 0.7253, 0.45, 0.8287], ["Sc", 0.6471, 0.9292, 0.6727], ["O", 0.5769, 0.7733, 0.3304], ["La", 0.1376, 0.0041, 0.6423], ["La", 0.8434, 0.6382, 0.0913], ["O", 0.4159, 0.2457, 0.7309], ["Sc", 0.6575, 0.6884, 0.7145], ["La", 0.1149, 0.0291, 0.012], ["O", 0.4662, 0.3492, 0.1165], ["O", 0.5698, 0.5861, 0.1018], ["La", 0.9345, 0.7489, 0.8355], ["O", 0.2656, 0.2933, 0.2841], ["Sc", 0.5717, 0.2176, 0.7961], ["La", 0.2391, 0.3072, 0.6316], ["O", 0.9627, 0.904, 0.9725], ["O", 0.8152, 0.8503, 0.3657], ["O", 0.3937, 0.3128, 0.4924], ["Sc", 0.3641, 0.8494, 0.7749], ["O", 0.2824, 0.1531, 0.0103], ["O", 0.9293, 0.3285, 0.2805], ["La", 0.9169, 0.7953, 0.5269], ["La", 0.459, 0.7865, 0.5013], ["Sc", 0.8047, 0.2307, 0.6682], ["O", 0.6888, 0.2913, 0.168], ["O", 0.1182, 0.6443, 0.4841], ["O", 0.8624, 0.2897, 0.5239], ["O", 0.1032, 0.3574, 0.9593], ["O", 0.4196, 0.1071, 0.2193], ["La", 0.8742, 0.2002, 0.1247], ["O", 0.1734, 0.1648, 0.7752], ["La", 0.2547, 0.3488, 0.0915], ["O", 0.0917, 0.3885, 0.7267], ["La", 0.9463, 0.479, 0.6276], ["O", 0.8026, 0.5465, 0.2499], ["La", 0.6558, 0.9788, 0.3327], ["La", 0.5136, 0.4457, 0.6058], ["La", 0.2595, 0.4847, 0.4047], ["Sc", 0.2087, 0.6549, 0.6432], ["O", 0.3388, 0.6664, 0.3851], ["La", 0.141, 0.5264, 0.8732], ["O", 0.7298, 0.0581, 0.0057], ["O", 0.0868, 0.3946, 0.4737], ["Sc", 0.6261, 0.4249, 0.0762], ["La", 0.4439, 0.6257, 0.9363], ["La", 0.4344, 0.1018, 0.5386], ["La", 0.245, 0.086, 0.2971], ["O", 0.6007, 0.4371, 0.4115], ["O", 0.296, 0.6869, 0.8032], ["O", 0.944, 0.1402, 0.7071], ["O", 0.0504, 0.1055, 0.2045], ["O", 0.0242, 0.7239, 0.2487], ["O", 0.3852, 0.744, 0.1145], ["O", 0.9819, 0.8877, 0.7064], ["O", 0.0481, 0.9345, 0.4388], ["O", 0.5628, 0.9324, 0.1362], ["O", 0.5743, 0.9634, 0.523], ["O", 0.1861, 0.1486, 0.5092], ["La", 0.1865, 0.6809, 0.1275], ["La", 0.5558, 0.1593, 0.0684], ["O", 0.0544, 0.6344, 0.7203], ["O", 0.5954, 0.1677, 0.3992], ["La", 0.4681, 0.2952, 0.3079], ["O", 0.6561, 0.3328, 0.6911], ["O", 0.8698, 0.5926, 0.4831], ["O", 0.3495, 0.0121, 0.6922], ["O", 0.5808, 0.6271, 0.5665], ["Sc", 0.6502, 0.8945, 0.9814], ["Sc", 0.0285, 0.2613, 0.8274], ["O", 0.579, 0.5541, 0.7951], ["O", 0.1669, 0.5179, 0.2285], ["O", 0.8203, 0.0915, 0.2838], ["O", 0.8681, 0.3517, 0.7796], ["O", 0.6161, 0.3222, 0.9267], ["O", 0.7138, 0.7778, 0.0799], ["O", 0.8031, 0.5945, 0.7517], ["O", 0.9704, 0.1537, 0.9533], ["O", 0.693, 0.0994, 0.7241], ["O", 0.265, 0.8102, 0.6072], ["La", 0.6928, 0.6241, 0.3975], ["La", 0.8565, 0.0247, 0.8452], ["O", 0.2676, 0.946, 0.8885], ["O", 0.1985, 0.9092, 0.1743], ["O", 0.7407, 0.8039, 0.6038], ["O", 0.489, 0.8278, 0.9258], ["La", 0.0166, 0.2174, 0.4105], ["O", 0.3393, 0.957, 0.4228], ["La", 0.9889, 0.5296, 0.3281], ["La", 0.1968, 0.7999, 0.3933], ["Sc", 0.3298, 0.116, 0.8406], ["La", 0.953, 0.9208, 0.2542], ["O", 0.7265, 0.8512, 0.8269], ["O", 0.0293, 0.6472, 0.9872], ["O", 0.2846, 0.5318, 0.0056], ["O", 0.7663, 0.4884, 0.9904], ["La", 0.7408, 0.3038, 0.3665], ["O", 0.5199, 0.8167, 0.6975], ["O", 0.4964, 0.0944, 0.8931], ["Sc", 0.5524, 0.7471, 0.1656], ["La", 0.3763, 0.9343, 0.0667], ["O", 0.3038, 0.5117, 0.6095]]}, "run_times": ["r²SCAN and HSE06 on the channel's crystal in our DFT code (8 atoms): 8 s on 16 vCPUs (Intel Xeon).", "melt, quench and vibrations of the glass with PET-MAD, 6 runs (100 atoms): 1,691 to 1,967 s each on 4 vCPUs (AMD EPYC).", "r²SCAN relaxation of the glass in our DFT code, 6 runs (100 atoms): 163 to 811 s each on 16 vCPUs (AMD EPYC, Intel Xeon).", "levels of the glass in our DFT code, once with HSE06 and twice with dielectric-dependent PBE0, 6 runs (100 atoms): 260 to 1,423 s each on 16 vCPUs (AMD EPYC, Intel Xeon).", "melt and quench of the insulator on the channel with PET-MAD, 10 runs (270 atoms): 634 to 1,962 s each on 16 vCPUs (AMD EPYC, Intel Xeon).", "r²SCAN relaxation of the stack in our DFT code, 10 runs (366 atoms): 245 to 580 s each on 16 vCPUs (AMD EPYC, Intel Xeon)."]}